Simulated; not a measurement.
{"formula": "SrPr2Sc2O7", "space_group": "I4/mmm", "property": "orbital make-up of the electronic states", "method": {"name": "r²SCAN, with Löwdin's projections of the states", "program": "our DFT code", "known_error": "In our tests on 61 crystals, our DFT code and VASP agreed within 0.05 eV on a centre and 1 point on a share nine times in ten, but another choice of orbitals often changes a share by 10 to 60% of itself, and typically moves a centre by 0.1 eV, or by 0.3 for an early metal's d and 0.7 for a metal's p."}, "notes": ["Our DFT code projects the states on free atoms' orbitals, made orthogonal by Löwdin's method, and our own script averages over energy, so counts and shares are approximate.", "A shell's centre is the mean energy of the middle 80% of its filled states, over all its element's atoms, and its marks are the means around their 10% and 90% points. Its count includes its share of the bonds, so a formally empty shell has one too.", "What a shell has below the lowest energy that is counted, as in the 2s bands of N, O and F, is left out, so its count can be short.", "Energies are from the valence-band top, and states are counted down to −12 eV. A shell may have gaps between its marks, so its centre is a mean and needn't be a level. Weight in a distant band can pull a mark far out, and the centre too.", "The shares of the highest filled and the lowest empty state are means over any states that are degenerate with them. Those within 0.3 eV can differ, since a flatter band nearby can outweigh that state.", "The rest of the states lies in shells that aren't named, such as most elements' outer s, or in no orbital, as between the atoms. Most metals' empty p shells aren't projected on, so their neighbours' counts and shares take in part of that weight.", "The empty d shell of Sr is projected on for the shares, and not for the counts.", "The d shells of Sr, Pr and Sc are wide enough to take in part of the neighbours' states, so their weight in the filled states can be too high.", "The remaining notes are on the crystal's structure and ground state.", "Pr is calculated as trivalent, with its 4f electrons held in the core, so their moment and levels are left out. Its PAW file is pslibrary's, regenerated with an added f projector that was set by agreement with VASP.", "Pr's filled 4f level can really lie above the anions' bands, and narrow the gap greatly.", "The gap in r²SCAN is usually too narrow, unless a real 4f level lies inside it."], "structure": {"cell": {"a": 4.035, "c": 20.705}, "sites": [["Sr", "2a", 0, 0, 0], ["Pr", "4e", 0, 0, 0.1823], ["Sc", "4e", 0, 0, 0.4016], ["O", "2b", 0, 0, 0.5], ["O", "4e", 0, 0, 0.293], ["O", "8g", 0, 0.5, 0.1084]], "relaxed_in": "r²SCAN", "starting_structure": "a calculated one from the Open Quantum Materials Database"}, "values": {"filled_shells": {"Pr 5d": {"electrons_per_atom": 1.2, "centre_eV": -2.02, "lower_mark_eV": -3.1, "upper_mark_eV": -0.7}, "Sc 3d": {"electrons_per_atom": 1.3, "centre_eV": -2.41, "lower_mark_eV": -3.2, "upper_mark_eV": -1.2}, "O 2p": {"electrons_per_atom": 5.0, "centre_eV": -1.62, "lower_mark_eV": -3.0, "upper_mark_eV": -0.4}}, "shares_within_0.3_eV_of_the_valence_band_top_percent": {"O 2p": 95, "Pr 5d": 2, "Sc 3d": 1, "Sr 4d": 1, "the rest": 2}, "shares_within_0.3_eV_of_the_conduction_band_bottom_percent": {"Pr 5d": 65, "Sr 4d": 11, "Sc 3d": 10, "O 2p": 8, "the rest": 6}, "shares_of_the_highest_filled_state_percent": {"O 2p": 98, "Pr 5d": 1, "the rest": 1}, "shares_of_the_lowest_empty_state_percent": {"Pr 5d": 66, "Sr 4d": 20, "O 2p": 6, "the rest": 8}}, "ground_state": {"method": "r²SCAN", "program": "our DFT code", "energy_above_hull_meV_per_atom": 49, "magnetic_order_without_4f_moments": "none"}, "run_times": {"this_property": ["Our DFT code, r²SCAN single point with density of states, 2 runs (12 atoms, 7×7×7 k-mesh, 14×14×14 k-mesh for the density of states): 19 to 22 s each on 16 vCPUs (AMD EPYC).", "Of these, the runs added for the analysis of the shells (methods run: r²SCAN) used 5.1 vCPU-minutes.", "Of these, the runs added for the analysis of the band edges (methods run: r²SCAN) used 5.9 vCPU-minutes.", "A calculation may also rest on runs that weren't added for it."]}}